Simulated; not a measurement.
{"series": "β-Hydride elimination from X in Nb(O)X3, in the gas", "what_changes": "the ligand X", "about": "These values are gathered from the members' own records, and the series may have further members that aren't given here. A pair of members is compared in the methods that have both. The methods disagree on it if two put it in opposite orders, each by more than any stated margin, and it's otherwise too close to tell if one is within that margin. Signs are counted likewise. A percentage is null where the mean size is within the margin. Agreement between methods doesn't show that they're right.", "quantities": [{"quantity": "the reaction's enthalpy at 298 K, in kJ/mol", "methods_and_checks": ["Single points, in Gaussian bases, on PBE0-D3(BJ) structures, with shared vibrational and spin–orbit terms. CCSD(T) is in a triple-zeta basis, with MP2's correction to quadruple zeta. A member may never have been made. The check that follows covers only the members that are marked as within it. On 16 measured enthalpies of reductive elimination (of H2, CH4, SiH4 or a halogen, mostly from groups 13 and 14), ωB97M-V is off by a mean of 11 kJ/mol (3.7%), and passes the marks that were set beforehand."], "members": [{"member": "Nb(O)Et3 (X = Et)", "ωB97M-V": 108.9, "PBE0-D3(BJ)": 124.8, "r²SCAN-D4": 120.5, "ωB97M(2)": 108.6, "CCSD(T)": 106.7}, {"member": "NbO(NMe2)3 (X = NMe2, dimethylamido)", "ωB97M-V": 179.6, "PBE0-D3(BJ)": 194.9, "r²SCAN-D4": 190.7, "ωB97M(2)": 183.3, "CCSD(T)": 179.3}], "agreement": {"margin": 4.0, "all methods": {"on_each_member's_sign": {"agree": 2, "disagree": 0}, "on_each_pair's_order": {"agree": 1, "disagree": 0}}, "PBE0-D3(BJ) against ωB97M-V": {"on_each_member's_sign": {"agree": 2, "disagree": 0}, "on_each_pair's_order": {"agree": 1, "disagree": 0}, "mean_difference": 15.6, "mean_absolute_difference_as_percent_of_the_mean_size": 10.8, "mean_absolute_difference_in_changes_between_members_as_percent_of_their_mean_size": 0.8}, "r²SCAN-D4 against ωB97M-V": {"on_each_member's_sign": {"agree": 2, "disagree": 0}, "on_each_pair's_order": {"agree": 1, "disagree": 0}, "mean_difference": 11.3, "mean_absolute_difference_as_percent_of_the_mean_size": 7.9, "mean_absolute_difference_in_changes_between_members_as_percent_of_their_mean_size": 0.7}, "ωB97M(2) against ωB97M-V": {"on_each_member's_sign": {"agree": 2, "disagree": 0}, "on_each_pair's_order": {"agree": 1, "disagree": 0}, "mean_difference": 1.7, "mean_absolute_difference_as_percent_of_the_mean_size": 1.4, "mean_absolute_difference_in_changes_between_members_as_percent_of_their_mean_size": 5.7}, "CCSD(T) against ωB97M-V": {"on_each_member's_sign": {"agree": 2, "disagree": 0}, "on_each_pair's_order": {"agree": 1, "disagree": 0}, "mean_difference": -1.25, "mean_absolute_difference_as_percent_of_the_mean_size": 0.9, "mean_absolute_difference_in_changes_between_members_as_percent_of_their_mean_size": 2.7}}}]}